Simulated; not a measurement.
{"formula": "LaNiGa3", "space_group": "I-4m2", "property": "electric field gradients and quadrupole couplings", "method": {"name": "r²SCAN", "program": "our DFT code", "known_error": "In our tests on 74 crystals, 83 quadrupole couplings of various elements lay typically 10% from the measured ones, and within 25% four times in five, though small ones can be far off."}, "notes": ["The gradients are for atoms at rest. Vzz is the tensor's principal value of largest size. A coupling is the size of eQVzz/h, for the isotope's tabulated quadrupole moment Q (Stone, IAEA, INDC(NDS)-0833, 2021). A site's number counts its element's sites in the structure's order.", "The gradient at Ni is less sure than the known error says. In our repeats of gradients over 0.3 × 10²¹ V/m² that passed our other checks, our DFT code's and VASP's sizes differed by over a quarter at 17 of 48 sites of Ni and 12 of 44 of Ir, against 4% of all others."], "caution": "Some of these results are doubtful; see the notes after them.", "structure": {"cell": {"a": 4.23, "c": 10.395}, "sites": [["La", "2a", 0, 0, 0], ["Ni", "2c", 0, 0.5, 0.25], ["Ga", "2d", 0, 0.5, 0.75], ["Ga", "4e", 0, 0, 0.3766]], "relaxed_in": "r²SCAN", "starting_structure": "a calculated one from the Materials Project"}, "values": {"sites": {"La": {"Vzz_1e21_V_per_m2": 3.17, "asymmetry": 0.0, "isotope": "139La", "quadrupole_coupling_size_MHz": 15.8, "highest_NQR_line_MHz": 3.38}, "Ni": {"Vzz_1e21_V_per_m2": -0.87, "asymmetry": 0.0, "isotope": "61Ni", "quadrupole_coupling_size_MHz": 3.41, "highest_NQR_line_MHz": 1.71}, "Ga1": {"Vzz_1e21_V_per_m2": -3.57, "asymmetry": 0.0, "Vzz_axis": "along c", "isotope": "69Ga", "quadrupole_coupling_size_MHz": 14.7, "highest_NQR_line_MHz": 7.37}, "Ga2": {"Vzz_1e21_V_per_m2": -3.6, "asymmetry": 0.54, "Vzz_axis": "at right angles to c", "isotope": "69Ga", "quadrupole_coupling_size_MHz": 14.9, "highest_NQR_line_MHz": 7.79}}}, "ground_state": {"method": "r²SCAN", "program": "our DFT code", "energy_above_hull_meV_per_atom": 71, "magnetic_order": "none"}, "notes_on_the_results": {"notes": ["By Löwdin's projections, Ga1's p orbital along the axis of Vzz holds 0.78 electrons, and the two across it 0.75 each on average; Ga2's p orbital along the axis of Vzz holds 0.88 electrons, and the two across it 0.74 each on average. These counts move charge from anions to cations, so they compare only between sites with like neighbours, and to about 0.03 electron. In our tests an imbalance of under 0.2 electron followed the gradient poorly.", "At La and Ni, a coarser mesh of k-points may change the gradient by up to a quarter, or by 0.04 × 10²¹ V/m² where it is small.", "The remaining notes are on the crystal's structure and ground state.", "The crystal lies 71 meV per atom above another structure of this formula, one from OQMD in space group I4mm."]}, "run_times": {"this_property": ["Our DFT code, r²SCAN single point with electric field gradients, 2 runs (5 atoms): 27 s (1,944 k-points) and 54 s (4,608 k-points) on 4 vCPUs (AMD EPYC).", "Our DFT code, r²SCAN single point (5 atoms, 972 k-points): 25 s on 4 vCPUs (AMD EPYC).", "Together these used 7.1 vCPU-minutes."]}}